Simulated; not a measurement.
{"formula": "Ca6AlCr3Si6O24", "space_group": "C2/c", "property": "effective masses", "method": {"name": "r²SCAN+U without spin–orbit coupling or phonons, as the bare bands' conductivity masses, averaged over each edge's carriers at 300 K", "program": "The DFT code and BoltzTraP2 26.3.1"}, "notes": ["A carrier's mass is the harmonic mean over directions.", "The distance to the next band is the least at one k-point, among the states within 0.1 eV of the edge.", "A density-of-states mass is that of one band with both spins which would hold as many carriers.", "The moments are held in their order, which a real crystal may have lost at 300 K. Another order, even of nearly the same energy, can halve or double a heavy mass.", "Values are capped at 50 mₑ. A heavier mass is only rough, and the interpolation's noise can make it far too light.", "These masses can depend strongly on the U, and with the same U two codes differed by a quarter in one of our tests. Real carriers in such a crystal may hop as small polarons, which are left out.", "Coordinates of k are in the reciprocal axes of the conventional cell.", "The remaining notes are on the crystal's structure and ground state.", "In our tests on oxides, the gap in r²SCAN with a U missed measured ones by 0.5 eV on average, and was about as often too wide as too narrow.", "r²SCAN+U can choose the wrong magnetic order, or give one to a crystal that really has none."], "caution": "Some of these results are doubtful; see the notes after them.", "values": {"electron_mass_mₑ": 34, "electron_masses_by_direction_mₑ": {"at 9° from c": 24, "at 9° from the normal to the bc plane": 35, "along b": "over 50"}, "electron_density_of_states_mass_mₑ": 14, "effective_density_of_conduction_states_at_300_K_per_cm3": 1.3e+21, "conduction_bottom_at": "zone-boundary point k = (1, 0, 0)", "distance_to_the_next_conduction_band_of_its_spin_eV": 0.0, "distance_to_the_conduction_bottom_of_the_other_spin_eV": 0.04, "hole_mass_mₑ": 10, "hole_masses_by_direction_mₑ": {"along c": 8.6, "normal to the bc plane": 9.2, "along b": 14}, "hole_density_of_states_mass_mₑ": 7.3, "effective_density_of_valence_states_at_300_K_per_cm3": 4.9e+20, "valence_top_at": "zone-boundary point k = (1, 0, 0)", "distance_to_the_next_valence_band_of_its_spin_eV": 0.0, "distance_to_the_valence_top_of_the_other_spin_eV": 0.05}, "structure": {"cell": {"a": 16.889, "b": 11.967, "c": 11.966, "beta": 134.87}, "sites": [["Ca", "4e", 0, 0.1235, 0.25], ["Ca", "4e", 0, 0.624, 0.25], ["Ca", "8f", 0.1237, 0.25, 0.624], ["Ca", "8f", 0.2498, 0.0006, 0.1261], ["Al", "4c", 0.25, 0.25, 0], ["Cr", "4a", 0, 0, 0], ["Cr", "4b", 0, 0.5, 0], ["Cr", "4d", 0.25, 0.25, 0.5], ["Si", "4e", 0, 0.3742, 0.25], ["Si", "4e", 0, 0.8719, 0.25], ["Si", "8f", 0.127, 0.2498, 0.1248], ["Si", "8f", 0.2504, 0.4974, 0.1234], ["O", "8f", 0.0401, 0.3454, 0.991], ["O", "8f", 0.0412, 0.1543, 0.0881], ["O", "8f", 0.0472, 0.0414, 0.8928], ["O", "8f", 0.0489, 0.4603, 0.2033], ["O", "8f", 0.0952, 0.2884, 0.3936], ["O", "8f", 0.0987, 0.2134, 0.8043], ["O", "8f", 0.1542, 0.0492, 0.6943], ["O", "8f", 0.1547, 0.4533, 0.6135], ["O", "8f", 0.2023, 0.0942, 0.4147], ["O", "8f", 0.2052, 0.4001, 0.9924], ["O", "8f", 0.2116, 0.2972, 0.3062], ["O", "8f", 0.2135, 0.2046, 0.1139]], "relaxed_in": "r²SCAN+U (U = 1 eV on Cr)", "starting_structure": "a calculated one from the Materials Project"}, "ground_state": {"method": "r²SCAN+U", "program": "dft", "energy_above_hull_meV_per_atom": 1, "magnetic_order": "ferrimagnetic"}, "notes_on_the_results": {"notes": ["Electrons, whose edge lies at the zone-boundary point k = (1, 0, 0): 24.3 mₑ at 9° from c, 34.9 at 9° from the normal to the bc plane and 53 along b, with a harmonic mean of 33.8. Their density-of-states mass, that of one band with both spins which would hold as many carriers as all their valleys do, is 14.2 mₑ. At the edge's own wavevector, the next band of its spin lies 0.01 eV higher. Among the states within 0.1 eV of the edge, that vertical distance falls to zero. The other spin's edge lies about 0.04 eV higher.", "Two bands of one spin meet at the valence top, to within 5 meV."], "on_the_method": {"known_error": "We have no test on magnets or on bands as narrow as its electrons' and holes', whose masses depend strongly on the functional and the U, and whose real carriers often hop as small polarons."}}, "run_times": {"this_property": ["r²SCAN+U single point with band energies, 8 runs (80 atoms, 60 k-points, spin-polarised): from 1.8 min (bands at 24 k-points) to 6.4 min (bands at 134 k-points) on 16 vCPUs, summing to 36 min.", "BoltzTraP2, band interpolation and Boltzmann transport (80 atoms, 31 bands, 419 irreducible k-points): 5 s on 4 vCPUs (AMD EPYC).", "Together these used 9.6 vCPU-hours."]}}